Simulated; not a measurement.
{"formula": "GeSb6Te10", "space_group": "R-3m", "property": "band gap under pressure", "method": {"name": "r²SCAN+rVV10, from cells of slightly less and more volume with the shape and atoms relaxed, at 0 K", "program": "dft", "known_error": "In our tests of r²SCAN on nine mostly stiff crystals without moments, the gap's dE/d ln V was on average 1.0 eV from the measured one and its dE/dP 7 meV per GPa, though a soft crystal's error per GPa can be many times that."}, "notes": ["Its molecules, chains or layers are only weakly bound to one another, so the modulus, and any slope per GPa, is rough.", "The remaining notes are on the crystal's structure and ground state.", "Without spin–orbit coupling, a narrow gap in r²SCAN+rVV10 of a compound of Sb, Te, Hg or Tl can be too wide as well as too narrow.", "With spin–orbit coupling a gap in r²SCAN+rVV10 is usually too narrow, so it needn't be nearer the real one than the gap without."], "caution": "Some of these results are doubtful; see the notes after them.", "values": {"gap_slope_with_pressure_meV_per_GPa": -152, "gap_slope_with_log_volume_eV": 4.62, "least_direct_gap_slope_with_log_volume_eV": null, "hydrostatic_bulk_modulus_GPa": 30.3}, "structure": {"cell": {"a": 4.275, "c": 103.187}, "sites": [["Ge", "3a", 0, 0, 0], ["Sb", "6c", 0, 0, 0.236], ["Sb", "6c", 0, 0, 0.2977], ["Sb", "6c", 0, 0, 0.4691], ["Te", "6c", 0, 0, 0.052], ["Te", "6c", 0, 0, 0.1166], ["Te", "6c", 0, 0, 0.1811], ["Te", "6c", 0, 0, 0.3495], ["Te", "6c", 0, 0, 0.4142]], "relaxed_in": "r²SCAN+rVV10", "starting_structure": "a guess, made by putting other elements into another crystal's structure, and relaxing or resizing it with learned potentials"}, "ground_state": {"method": "r²SCAN+rVV10", "program": "dft", "energy_above_hull_meV_per_atom": 4, "band_gap_eV": 0.31, "band_gap_with_spin_orbit_eV": 0.0, "magnetic_order": "none"}, "notes_on_the_results": {"notes": ["With 1% less and more volume (steps of 0.01 in ln V), and the shape and atoms relaxed, the pressure changes by +0.32 and −0.29 GPa, which is a bulk modulus of 30.3 GPa. Each 1% of volume changes a by 0.17% and c by 0.66%.", "The r²SCAN+rVV10 gap changes by −46 meV when squeezed and by +47 meV when stretched, so dE/d ln V is 4.62 eV and dE/dP is −152.3 meV per GPa.", "The least direct gap changes by −69 meV when squeezed and by +48 meV when stretched. Those make no single slope. The squeezed side alone gives a dE/d ln V of 6.92 eV and the stretched side 4.83, and neither counts as a result.", "Spin–orbit coupling closes the gap in r²SCAN+rVV10, so these values, which leave it out, may be far off."]}, "run_times": {"this_property": ["r²SCAN+rVV10 relaxation in a fixed cell, 5 runs (17 atoms, 100 k-points): from 9 s (1 step) to 25 s (5 steps) on 16 vCPUs (AMD EPYC), summing to 84 s.", "r²SCAN+rVV10 single point with band energies, 3 runs (17 atoms, 64 k-points): from 8 s (bands at 17 k-points) to 11 s (bands at 18 k-points) on 16 vCPUs (AMD EPYC), summing to 28 s.", "Together these used 30 vCPU-minutes."]}}